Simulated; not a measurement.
{"formula": "Mo3Mn3B8", "space_group": "Pmm2", "property": "Bader charges", "method": {"name": "r²SCAN, with Bader's analysis of the density", "program": "our DFT code", "known_error": "In our tests on over 100 crystals, our DFT code's and VASP's mean charges of an element differed by 0.01 e in the median, and by about 0.3 e at most, in perchlorates, where our DFT code's match a calculation with all the electrons."}, "notes": ["Sites are numbered by element in the order of the structure's list, and are given only where an element's atoms differ by 0.05 e or more.", "A Bader charge is not an oxidation state: in a salt it's usually smaller, and in an alloy it also counts how the atoms share the space.", "Our own script averages the atoms' charges, and gives any maximum of the density on a bond between two like atoms of a non-metal or metalloid to those atoms.", "Electrons between the atoms, as in an electride, count as an atom's unless the density has a maximum there.", "The remaining notes are on the crystal's structure and ground state.", "r²SCAN can give a metal moments that are too large, or that the real one lacks, and can choose the wrong order."], "caution": "The crystal's structure or ground state is in some doubt; see the notes after the results.", "structure": {"cell": {"a": 3.027, "b": 3.113, "c": 13.175}, "sites": [["Mo", "1a", 0, 0, 0], ["Mo", "1b", 0, 0.5, 0.3168], ["Mo", "1c", 0.5, 0, 0.8072], ["Mn", "1a", 0, 0, 0.6225], ["Mn", "1d", 0.5, 0.5, 0.135], ["Mn", "1d", 0.5, 0.5, 0.4993], ["B", "1a", 0, 0, 0.1752], ["B", "1a", 0, 0, 0.4592], ["B", "1b", 0, 0.5, 0.7364], ["B", "1b", 0, 0.5, 0.8748], ["B", "1c", 0.5, 0, 0.2479], ["B", "1c", 0.5, 0, 0.3868], ["B", "1d", 0.5, 0.5, 0.6645], ["B", "1d", 0.5, 0.5, 0.9504]], "relaxed_in": "r²SCAN", "starting_structure": "a calculated one from the Materials Project"}, "values": {"mean_charges_e": {"Mo": 0.96, "Mn": 0.73, "B": -0.63}, "charges_of_unlike_sites_e": {"Mo1": 0.76, "Mo2": 1.06, "Mo3": 1.05, "B1": -0.61, "B2": -0.59, "B3": -0.64, "B4": -0.63, "B5": -0.67, "B6": -0.66, "B7": -0.6, "B8": -0.66}, "mean_basin_volumes_Å3": {"Mo": 11.6, "Mn": 9.2, "B": 7.7}}, "ground_state": {"method": "r²SCAN", "program": "our DFT code", "energy_above_hull_meV_per_atom": 26, "magnetic_order": "antiferromagnetic", "kind_of_order_is_decided_in_this_method": false}, "notes_on_the_results": {"notes": ["The remaining notes are on the crystal's structure and ground state.", "The magnetic order is undecided, since the lowest states are too close to rank with confidence."]}, "run_times": {"this_property": ["Our DFT code, r²SCAN single point with Bader charges (28 atoms, 364 k-points, spin-polarised): 2.0 min on 16 vCPUs (AMD EPYC)."]}}